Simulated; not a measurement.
{"formula": "V2AlC", "space_group": "P6_3/mmc", "property": "sound speeds, the Debye temperature, and rough estimates of the thermal conductivity", "method": {"name": "Christoffel's equation for sound, starting from the crystal as relaxed in BEEF-vdW", "program": "VASP 6.6.1", "run_in": "BEEF-vdW", "by_quantity": ["Debye temperature, longitudinal speed of sound, transverse speed of sound: BEEF-vdW, from the elastic constants"], "in_general": "The elastic constants, from strained cells in the ground state's own method, give the speeds and the Debye temperature. Cahill's model gives the conductivity of a glass, and Slack's formula a rough one for the crystal, with no scattering calculated and the anharmonicity guessed from Poisson's ratio. In our test on 51 measured crystals, with r²SCAN's elastic constants, Slack's was typically off by a factor of 2.6, either way. The ground state's own program gives the stresses. Our own scripts fit the elastic constants to them, and apply the published formulas."}, "values": {"longitudinal_sound_speed_of_a_polycrystal_in_km/s": 8.47, "shear_sound_speed_of_a_polycrystal_in_km/s": 5.21, "Debye_mean_of_the_sound_speeds_in_km/s": 5.74, "highest_sound_speed_in_any_direction_in_km/s": 8.69, "lowest_sound_speed_in_any_direction_in_km/s": 4.8, "acoustic_impedance_of_a_polycrystal_in_MRayl": 41.3, "Debye_temperature_from_the_elastic_constants_in_K": 746, "least_lattice_thermal_conductivity_at_300_K_by_Cahill's_model_in_W/(m_K)": 1.46, "lattice_thermal_conductivity_at_300_K_by_Slack's_formula_in_W/(m_K)": null}, "structure": {"cell": {"a": 2.902, "c": 13.144}, "sites": [["V", "4f", "1/3", "2/3", 0.5856], ["Al", "2c", "1/3", "2/3", 0.25], ["C", "2a", 0, 0, 0]], "relaxed_in": "BEEF-vdW", "starting_structure": "a calculated one from the Materials Project"}, "notes_on_the_results": {"notes": ["Sound, from the elastic constants by VASP's BEEF-vdW: in a polycrystal 8.47 km/s lengthwise and 5.21 in shear, from a bulk modulus of 174 GPa, a shear modulus of 132 GPa and a density of 4.88 g/cm³. Its acoustic impedance is 41.3 MRayl.", "The three waves' speeds in km/s are 8.28, 5.55 and 5.15 along a; 8.17, 5.55 and 5.55 along c. Over all directions they range from 4.80 to 8.69.", "Debye temperature: 746 K, from a mean speed of 5.74 km/s, which is over the single crystal's directions and weights the slowest waves most.", "Cahill's model gives 1.46 W/(m K) at 300 K for the conductivity that its lattice would have as a glass, which is roughly the least that it could have.", "In BEEF-vdW it is a metal, whose electrons carry and scatter heat, so Slack's estimate is left out."]}, "run_times": {"this_calculation": ["The learned potential PET-OMat, finite-difference Hessian to precondition DFT's relaxation, 4 runs (8 atoms): 8 to 9 s each on 4 vCPUs (AMD EPYC), summing to 35 s.", "VASP, BEEF-vdW relaxation in a fixed cell for the elastic constants, 4 runs (8 atoms, 3,174 k-points): from 5.1 min (2 steps) to 52 min (3 steps) on 16 vCPUs, summing to 90 min.", "Together these used 24 vCPU-hours."]}}